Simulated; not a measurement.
{"formula": "Ca3PtIn3Sn2", "space_group": "P-62m", "property": "orbital make-up of the electronic states", "method": {"name": "r²SCAN, with Löwdin's projections of the states", "program": "our DFT code", "known_error": "In our tests on 61 crystals, our DFT code and VASP agreed within 0.05 eV on a centre and 1 point on a share nine times in ten, but another choice of orbitals often changes a share by 10 to 60% of itself, and typically moves a centre by 0.1 eV, or by 0.3 for an early metal's d and 0.7 for a metal's p."}, "notes": ["Our DFT code projects the states on free atoms' orbitals, made orthogonal by Löwdin's method, and our own script averages over energy, so counts and shares are approximate.", "A shell's centre is the mean energy of the middle 80% of its filled states, over all its element's atoms, and its marks are the means around their 10% and 90% points. Its count includes its share of the bonds, so a formally empty shell has one too.", "Energies are from the Fermi level, and states are counted down to −12 eV, or −17 for In 5s, In 5p, Sn 5s and Sn 5p. A shell may have gaps between its marks, so its centre is a mean and needn't be a level. Weight in a distant band can pull a mark far out, and the centre too.", "Densities of states are of both spins, and are converged to about 5%, except beside narrow peaks and in dips. Those at the Fermi level are averaged over about 0.1 eV, so beside a steep edge they take in its tail.", "The rest of the states lies in shells that aren't named, such as most elements' outer s, or in no orbital, as between the atoms. Most metals' empty p shells aren't projected on, so their neighbours' counts and shares take in part of that weight.", "The empty d shell of Ca is projected on for the shares, and not for the counts.", "The d shell of Ca is wide enough to take in part of the neighbours' states, so its weight at the Fermi level can be too high.", "These states are calculated without spin–orbit coupling, which would split In 5p, Pt 5d and Sn 5p."], "values": {"filled_shells": {"Pt 5d": {"electrons_per_atom": 9.1, "centre_eV": -2.99, "lower_mark_eV": -4.1, "upper_mark_eV": -2.0}, "In 5s": {"electrons_per_atom": 1.2, "centre_eV": -5.7, "lower_mark_eV": -8.6, "upper_mark_eV": -1.6}, "In 5p": {"electrons_per_atom": 2.4, "centre_eV": -2.91, "lower_mark_eV": -7.3, "upper_mark_eV": -0.4}, "Sn 5s": {"electrons_per_atom": 1.5, "centre_eV": -7.26, "lower_mark_eV": -8.8, "upper_mark_eV": -3.4}, "Sn 5p": {"electrons_per_atom": 3.5, "centre_eV": -1.94, "lower_mark_eV": -5.0, "upper_mark_eV": -0.4}}, "states_at_the_fermi_level_per_eV_per_atom": 0.26, "mean_states_per_eV_per_atom_in_ranges_from_the_fermi_level": {"−1.5 to 0 eV": 0.51, "−0.3 to 0 eV": 0.42, "0 to 0.3 eV": 0.2, "0 to 1.5 eV": 0.28}, "shares_at_the_fermi_level_percent": {"In 5p": 32, "Sn 5p": 27, "Ca 3d": 25, "In 5s": 6, "Pt 5d": 3, "Sn 5s": 1, "the rest": 7}, "states_at_the_fermi_level_per_eV_per_atom_of_its_element": {"Ca 3d": 0.19, "Pt 5d": 0.071, "In 5s": 0.05, "In 5p": 0.25, "Sn 5s": 0.007, "Sn 5p": 0.32}}, "structure": {"cell": {"a": 7.605, "c": 4.522}, "sites": [["Ca", "3f", 0.4023, 0, 0], ["Pt", "1a", 0, 0, 0], ["In", "3g", 0.7653, 0, 0.5], ["Sn", "2d", "1/3", "2/3", 0.5]], "relaxed_in": "r²SCAN", "starting_structure": "a calculated one from the Alexandria database"}, "ground_state": {"method": "r²SCAN", "program": "our DFT code", "energy_above_hull_meV_per_atom": 0, "magnetic_order": "none"}, "notes_on_the_results": {"notes": ["Within 1.5 eV of the Fermi level the density of states, per eV and atom and averaged over about 0.1 eV, is highest (0.74) at −0.40 eV. It stays above half of that from −0.93 to −0.12 eV. Within 1.5 eV of the Fermi level it is lowest (0.14) at +0.40 eV."]}, "run_times": {"this_property": ["Our DFT code, r²SCAN single point with density of states, 2 runs (9 atoms, 288 k-points, 1,500-point k-mesh for the density of states): 21 to 29 s each on 16 vCPUs (AMD EPYC).", "Of these, the runs added for the analysis of the shells (methods run: r²SCAN) used 7.7 vCPU-minutes.", "Of these, the runs added for the analysis of the Fermi level (methods run: r²SCAN) used 5.6 vCPU-minutes.", "A calculation may also rest on runs that weren't added for it."]}}